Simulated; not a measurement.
{"film": "amorphous In–Ga–Zn oxide (In:Ga:Zn = 4:1:1)", "defect": "none", "method": "Plane-wave PAW DFT in VASP 6.6.1, with the potentials In_d, Ga_d_GW, Zn, O and H, at 450 eV, in a periodic amorphous cell of about 72 metal atoms, made self-consistent at the one k-point (¼, ¼, ¼). Each run begins with a rough one in PBEsol, which in a charged cell gives a BRMIX warning, as it starts from neutral atoms. Every run is a single point at a structure that r²SCAN relaxed in our DFT code, in a cell that a learned potential had quenched. r²SCAN and LAK are meta-GGAs, and HSE06 is a screened hybrid. A quadrupole coupling, as NMR sees it, is C_Q = eQV_zz/h, where V_zz is the largest principal value in size of the electric field gradient at the nucleus, with the atoms at rest and no spin. η is that tensor's asymmetry, from 0 to 1, and near 1 the sign of C_Q means little. Q is 2.85783 for ²H, −25.58 for ¹⁷O, 772 for ¹¹⁵In, 107 for ⁷¹Ga and 122 for ⁶⁷Zn, in mb (Pyykkö, Mol. Phys. 116, 1328, 2018), the last good to 8%. The cores are frozen, so their polarisation is left out. Semicore r²SCAN frees the s and p shells under the metals' d shells, with their _sv_GW potentials at 520 eV. In, Ga and Zn count as bonded to O within 2.65, 2.35 and 2.5 Å, and to H within 2.45, 2.2 and 2.25, and H to O within 1.3.", "film's_making": "The film is modelled by 7 cubic, periodic and stoichiometric cells of 174 atoms, with no surface and no hydrogen of their own. A learned potential cooled each from a melt, at 10 K/ps from 1,900 to 700 K, at no pressure. 1 more of this film's cells was dropped for beginning to crystallise. r²SCAN relaxed the cells to zero pressure, though a cube keeps a shear stress of about 1 GPa, and aged them: it put a vacancy (neutral, and +2) or a proton at each O, or a hydride beside each metal atom, relaxed, undid that and relaxed again, and kept any form that was over 0.04 eV lower with no O–O or metal–metal bond. A wider search can still find lower ones. A sputtered or ALD film isn't made so, and its structure may differ.", "known_errors": "Against PySCF's r²SCAN with all electrons in 11 small molecules, the gradients at In, Ga and Zn were on average 10 to 12% too small with the usual potentials, and 2 to 4% with semicore ones, which free the next s and p shells. With either they were about 4% too small at O, and 3% too large at H. In four cells of amorphous InGaZnO₄, semicore potentials raised In's by 10%, Ga's by 9% and Zn's by 4%. No value here is corrected for that. In five defects' cells with the usual potentials, a cutoff of 600 eV or four k-points moved an element's in r²SCAN by under 1% on average. No larger cell was tried, and no second code has repeated a film.", "lab_check": "Against seven measured couplings of Zn, Ga and O in crystalline oxides and hydroxides, r²SCAN's median miss was 20%, which misses our bar of 15%, LAK's 20% and HSE06's 18%. r²SCAN's were 20 to 26% too small at three Ga, 43% at the one Zn, and up to 17% too large at three O. With semicore potentials, which we tried afterwards, its median miss was 18%. We found none at In or H, or in a film.", "series": "Quadrupole couplings: perfect cells of amorphous In–Ga–Zn oxide (In:Ga:Zn = 4:1:1)", "cell": {"name": "cell 6", "atoms": "In48 Ga12 Zn12 O102", "side_Å": 13.17, "film's_density_g/cm³": 6.37}, "¹¹⁵In": {"columns": "the atom (and its neighbours), its shortest and longest bonds in Å, C_Q in MHz in r²SCAN, LAK, HSE06 and semicore r²SCAN, and η in r²SCAN", "rows": ["0 (6 O) 2.12 2.34 -191 -188 -202 -208 0.25", "1 (6 O) 2.08 2.27 -124 -123 -131 -115 0.57", "2 (6 O) 2.07 2.41 -256 -254 -271 -281 0.92", "3 (6 O) 2.06 2.24 -185 -183 -194 -197 0.33", "4 (6 O) 2.10 2.41 199 196 209 216 0.32", "5 (6 O) 2.15 2.24 73 71 78 90 0.83", "6 (4 O) 2.03 2.20 -301 -297 -320 321 0.99", "7 (5 O) 2.06 2.52 -204 -202 -214 -225 0.72", "8 (5 O) 2.06 2.30 -291 -288 -309 -309 0.23", "9 (5 O) 2.07 2.44 179 176 189 189 0.57", "10 (5 O) 2.08 2.37 -276 -272 -293 -300 0.48", "11 (6 O) 2.09 2.24 74 76 77 73 0.83", "12 (5 O) 2.00 2.33 269 266 280 286 0.33", "13 (6 O) 2.06 2.36 95 93 102 101 0.47", "14 (7 O) 2.10 2.62 183 181 191 195 0.56", "15 (6 O) 2.11 2.29 112 112 117 128 0.65", "16 (6 O) 2.13 2.46 201 200 210 223 0.21", "17 (6 O) 2.07 2.61 -357 -355 -378 -388 0.29", "18 (6 O) 2.12 2.28 170 169 179 180 0.78", "19 (5 O) 2.06 2.20 83 85 87 95 0.94", "20 (6 O) 2.09 2.27 153 151 160 158 0.56", "21 (5 O) 2.05 2.50 -305 -304 -324 -330 0.70", "22 (5 O) 2.02 2.36 -249 -249 -263 -264 0.92", "23 (6 O) 2.09 2.40 190 189 198 204 0.38", "24 (6 O) 2.04 2.38 -353 -352 -372 -370 0.16", "25 (5 O) 2.07 2.25 332 328 346 374 0.21", "26 (5 O) 2.02 2.23 -164 -163 -173 -174 0.92", "27 (5 O) 2.03 2.47 -402 -397 -425 -424 0.16", "28 (5 O) 2.00 2.29 -355 -350 -379 -376 0.48", "29 (6 O) 2.10 2.44 -121 -121 -128 -130 0.49", "30 (6 O) 2.12 2.31 141 140 147 141 0.51", "31 (6 O) 2.05 2.46 218 215 229 221 0.79", "32 (5 O) 2.04 2.43 -296 -294 -316 -322 0.54", "33 (6 O) 2.09 2.26 -141 -139 -150 -159 0.96", "34 (5 O) 2.06 2.47 -186 -185 -199 -215 0.88", "35 (5 O) 2.07 2.54 -173 -173 -182 -194 0.85", "36 (6 O) 2.03 2.39 -361 -360 -382 -384 0.45", "37 (5 O) 2.08 2.30 215 211 224 244 0.56", "38 (6 O) 2.13 2.24 168 166 178 189 0.42", "39 (7 O) 2.09 2.50 -233 -234 -246 -250 0.50", "40 (6 O) 2.06 2.48 -210 -210 -220 212 0.96", "41 (6 O) 2.07 2.36 -143 -142 -151 -150 0.92", "42 (5 O) 2.03 2.36 279 276 295 282 0.78", "43 (6 O) 2.10 2.58 259 256 272 269 0.82", "44 (6 O) 2.10 2.25 104 102 110 116 0.80", "45 (6 O) 2.12 2.28 145 142 153 164 0.44", "46 (5 O) 2.10 2.22 305 301 322 338 0.33", "47 (6 O) 2.10 2.37 211 209 222 244 0.32"], "mean_size_of_C_Q_MHz": {"all": {"r²SCAN": 213, "LAK": 211, "HSE06": 225, "semicore r²SCAN": 230}, "the 18 with 5 O": {"r²SCAN": 254, "LAK": 251, "HSE06": 268, "semicore r²SCAN": 275}, "the 27 with 6 O": {"r²SCAN": 183, "LAK": 182, "HSE06": 193, "semicore r²SCAN": 197}}}, "⁷¹Ga": {"columns": "the atom (and its neighbours), its shortest and longest bonds in Å, C_Q in MHz in r²SCAN, LAK, HSE06 and semicore r²SCAN, and η in r²SCAN", "rows": ["48 (4 O) 1.85 1.93 -16.1 -16.2 16.5 17.3 0.99", "49 (5 O) 1.83 2.15 -7.4 -7.5 -7.6 -7.8 0.57", "50 (4 O) 1.79 1.89 21.4 21.4 22.2 22.8 0.75", "51 (4 O) 1.82 1.89 -11.8 -11.8 -12.3 -12.4 0.81", "52 (4 O) 1.83 1.94 16.7 16.9 17.4 17.8 0.98", "53 (5 O) 1.87 2.07 -17.7 -17.9 -18.3 -19.2 0.87", "54 (4 O) 1.80 1.96 27.8 27.9 28.4 29.5 0.75", "55 (4 O) 1.84 1.90 17.9 17.8 18.4 19.7 0.71", "56 (4 O) 1.80 1.89 21.9 21.8 22.7 23.6 0.67", "57 (4 O) 1.80 1.87 -16.4 -16.3 -17.1 -17.4 0.86", "58 (5 O) 1.84 2.03 -21.0 -21.1 -21.8 -22.7 0.34", "59 (4 O) 1.79 1.92 -19.3 -19.3 -20.1 21.0 1.00"], "mean_size_of_C_Q_MHz": {"all": {"r²SCAN": 17.9, "LAK": 18.0, "HSE06": 18.6, "semicore r²SCAN": 19.3}, "the 9 with 4 O": {"r²SCAN": 18.8, "LAK": 18.8, "HSE06": 19.5, "semicore r²SCAN": 20.2}, "the 3 with 5 O": {"r²SCAN": 15.4, "LAK": 15.5, "HSE06": 15.9, "semicore r²SCAN": 16.6}}}, "⁶⁷Zn": {"columns": "the atom (and its neighbours), its shortest and longest bonds in Å, C_Q in MHz in r²SCAN, LAK, HSE06 and semicore r²SCAN, and η in r²SCAN", "rows": ["60 (4 O) 1.97 2.06 16.5 16.9 16.8 17.6 0.48", "61 (4 O) 1.97 2.10 20.1 20.5 20.3 21.0 0.56", "62 (4 O) 1.91 2.06 -18.7 -19.0 -19.7 -20.0 0.73", "63 (5 O) 1.92 2.28 -24.6 -24.9 -25.6 -24.7 0.51", "64 (4 O) 1.90 2.05 -14.6 -14.8 -15.4 -15.6 0.31", "65 (5 O) 2.00 2.20 -12.0 -12.2 -12.3 -12.0 0.65", "66 (4 O) 1.84 2.05 -28.4 -28.6 -30.0 -29.6 0.56", "67 (4 O) 1.95 2.14 21.3 21.8 21.6 22.7 0.25", "68 (4 O) 1.94 2.11 -17.7 -18.1 -18.5 -17.6 0.94", "69 (5 O) 1.96 2.34 -15.5 -15.7 -16.1 -14.5 0.80", "70 (4 O) 1.91 2.10 23.8 24.3 24.5 25.4 0.95", "71 (4 O) 1.86 2.04 -26.0 -26.3 -27.2 -27.4 0.38"], "mean_size_of_C_Q_MHz": {"all": {"r²SCAN": 19.9, "LAK": 20.3, "HSE06": 20.7, "semicore r²SCAN": 20.7}, "the 9 with 4 O": {"r²SCAN": 20.8, "LAK": 21.1, "HSE06": 21.6, "semicore r²SCAN": 21.9}, "the 3 with 5 O": {"r²SCAN": 17.4, "LAK": 17.6, "HSE06": 18.0, "semicore r²SCAN": 17.1}}}, "¹⁷O": {"columns": "the atom (and its neighbours), its shortest and longest bonds in Å, C_Q in MHz in r²SCAN, LAK, HSE06 and semicore r²SCAN, and η in r²SCAN", "rows": ["72 (In2Zn2) 1.96 2.24 -1.02 -0.87 -1.24 -1.04 0.69", "73 (In3Zn) 2.00 2.36 2.87 2.62 2.99 2.86 0.66", "74 (In4) 2.15 2.47 -2.11 -1.93 -2.23 -2.11 0.23", "75 (In3Ga) 1.88 2.61 2.02 1.82 2.09 2.01 0.95", "76 (InGaZn) 1.85 2.17 2.60 2.33 2.75 2.61 0.68", "77 (InZn3) 1.94 2.16 2.49 2.33 2.62 2.49 0.51", "78 (In4) 2.06 2.23 2.24 2.13 2.33 2.20 0.84", "79 (InGa2) 1.82 2.20 5.87 5.54 6.04 5.88 0.63", "80 (InGa2Zn) 1.89 2.44 1.78 1.67 1.85 1.78 0.73", "81 (In4) 2.17 2.34 -2.73 -2.52 -2.95 -2.72 0.07", "82 (In3) 2.07 2.25 3.03 2.82 3.20 3.03 0.91", "83 (In3Ga) 1.94 2.30 -2.38 -2.28 -2.46 -2.39 0.43", "84 (In3Ga) 1.87 2.41 3.35 3.13 3.46 3.33 0.36", "85 (In3Zn) 1.97 2.17 2.00 1.93 2.03 1.98 0.18", "86 (In3Zn) 2.02 2.39 -3.30 -3.11 -3.39 -3.27 0.68", "87 (In3) 2.03 2.17 4.75 4.44 4.99 4.74 0.18", "88 (In2Ga) 1.84 2.06 5.28 4.90 5.51 5.28 0.25", "89 (In2Ga) 1.84 2.17 5.91 5.48 6.16 5.91 0.31", "90 (In3Ga) 1.89 2.54 -3.16 -3.05 -3.27 -3.16 0.19", "91 (In2Zn) 2.00 2.11 3.55 3.30 3.70 3.56 0.73", "92 (In3) 2.06 2.14 4.06 3.78 4.26 4.05 0.21", "93 (In2Ga) 1.89 2.10 2.42 2.21 2.59 2.41 0.60", "94 (In3Ga) 1.92 2.34 1.81 -1.72 1.90 1.81 0.99", "95 (In3Zn) 2.02 2.47 2.36 2.10 2.53 2.33 0.77", "96 (In4) 2.11 2.50 1.86 1.70 1.96 1.86 0.07", "97 (In3) 2.06 2.10 4.90 4.45 5.24 4.88 0.27", "98 (In4) 2.14 2.25 1.75 1.69 1.80 1.72 0.74", "99 (InGaZn) 1.80 2.15 5.77 5.37 6.01 5.77 0.37", "100 (In3Ga) 1.89 2.40 -5.51 -5.28 -5.67 -5.48 0.58", "101 (In3Ga) 1.86 2.43 -2.65 -2.52 2.79 -2.65 0.96", "102 (In2Ga) 1.85 2.19 3.77 3.55 3.87 3.77 0.30", "103 (In4) 2.13 2.31 2.27 2.10 2.35 2.25 0.45", "104 (InZn2) 1.90 2.07 5.11 4.70 5.37 5.10 0.20", "105 (In2GaZn) 1.84 2.30 -2.80 -2.66 -2.95 -2.82 0.12", "106 (In3Zn) 2.04 2.36 3.47 3.39 3.53 3.44 0.84", "107 (In3Zn) 2.04 2.38 -1.54 -1.41 -1.70 -1.55 0.57", "108 (In2Ga) 1.85 2.16 4.94 4.61 5.20 4.95 0.54", "109 (In3) 2.04 2.18 5.78 5.33 6.10 5.77 0.27", "110 (In3Zn) 1.99 2.34 2.51 2.33 2.64 2.51 0.76", "111 (In3Ga) 1.89 2.34 -2.33 -2.23 -2.42 -2.34 0.68", "112 (In2Ga) 1.80 2.31 2.08 1.93 2.17 2.08 0.58", "113 (InGa2) 1.87 2.22 5.10 4.85 5.27 5.11 0.22", "114 (In2Ga) 1.86 2.08 5.56 5.16 5.82 5.57 0.44", "115 (In2Ga) 1.87 2.10 4.44 4.23 4.57 4.44 0.16", "116 (In2Ga) 1.83 2.12 6.26 5.81 6.51 6.26 0.37", "117 (In2Zn2) 1.95 2.20 1.89 1.85 -1.96 1.88 0.94", "118 (In3Zn) 1.93 2.29 -2.25 -2.02 -2.35 -2.23 0.45", "119 (In4) 2.08 2.32 2.25 2.10 2.36 2.23 0.62", "120 (In2GaZn) 2.00 2.24 -3.19 -3.02 -3.35 -3.18 0.57", "121 (In4) 2.03 2.58 2.15 2.09 2.22 2.14 0.49", "122 (In2Zn) 1.86 2.15 4.56 4.23 4.73 4.56 0.45", "123 (In3) 2.04 2.23 5.24 4.88 5.52 5.23 0.62", "124 (In3Zn) 2.05 2.25 3.10 2.88 3.19 3.08 0.17", "125 (In4) 2.13 2.40 -1.71 -1.60 -1.82 -1.72 0.84", "126 (In2GaZn) 1.82 2.30 -1.84 -1.79 -1.89 -1.86 0.76", "127 (In3) 2.00 2.15 5.65 5.16 5.99 5.65 0.30", "128 (In3Ga) 1.87 2.33 2.67 2.62 2.74 2.66 0.11", "129 (InGaZn) 1.84 2.03 4.26 3.99 4.44 4.25 0.62", "130 (In2Ga) 1.84 2.17 4.84 4.52 5.02 4.82 0.64", "131 (In3) 2.12 2.21 2.14 2.04 2.19 2.14 0.43", "132 (In5) 2.19 2.46 1.23 1.17 1.31 1.23 0.17", "133 (In4) 2.15 2.28 -4.37 -4.14 -4.59 -4.33 0.82", "134 (InGaZn2) 1.94 2.11 1.54 1.49 1.60 1.55 0.92", "135 (In4) 2.06 2.25 2.13 1.88 2.34 2.13 0.37", "136 (InGaZn) 1.83 2.13 -3.96 -3.70 -4.16 -3.96 0.80", "137 (In3) 2.07 2.13 4.94 4.54 5.21 4.93 0.43", "138 (In3Zn) 2.07 2.48 -3.36 -3.09 -3.62 -3.36 0.73", "139 (In4) 2.15 2.18 2.34 2.23 2.46 2.34 0.78", "140 (In4) 2.02 2.52 -2.87 -2.63 3.07 -2.85 1.00", "141 (In3Zn) 2.02 2.28 2.76 2.51 2.95 2.75 0.86", "142 (InGaZn) 1.85 2.13 4.24 3.96 4.40 4.23 0.44", "143 (In3Zn2) 2.18 2.34 -2.26 -2.08 -2.46 -2.26 0.91", "144 (In3Zn) 1.99 2.23 -2.24 -2.07 -2.44 -2.24 0.23", "145 (In3Ga) 1.96 2.44 3.44 3.19 3.67 3.44 0.35", "146 (In3Zn) 1.97 2.29 -2.51 -2.42 -2.53 -2.46 0.43", "147 (In2Ga2) 1.83 2.45 -3.58 -3.37 -3.71 -3.58 0.63", "148 (In3Zn) 2.15 2.24 -0.93 -0.91 -0.93 -0.93 0.43", "149 (In2Ga2) 1.84 2.50 3.60 3.50 3.64 3.60 0.94", "150 (In3Ga) 1.93 2.28 2.24 -2.16 2.30 2.22 0.98", "151 (In4) 2.10 2.62 1.85 1.75 1.92 1.84 0.80", "152 (InZn2) 1.91 2.12 5.21 4.82 5.41 5.20 0.16", "153 (InGa2) 1.80 2.08 5.42 5.02 5.65 5.43 0.06", "154 (In2GaZn) 1.96 2.21 -1.13 -1.06 -1.13 -1.12 0.57", "155 (In2Ga) 1.79 2.15 4.44 4.08 4.69 4.44 0.78", "156 (In5) 2.19 2.41 2.33 2.21 2.43 2.32 0.34", "157 (In2Zn) 2.01 2.06 -5.67 -5.27 -6.03 -5.67 0.96", "158 (In3) 2.08 2.13 4.81 4.46 5.09 4.78 0.66", "159 (InGa2Zn) 1.86 2.15 -2.04 -1.84 -2.23 -2.05 0.48", "160 (In2Zn) 1.84 2.06 5.47 5.02 5.72 5.47 0.66", "161 (In3Zn) 2.00 2.17 1.93 1.86 2.00 1.92 0.63", "162 (In4) 2.11 2.31 2.22 2.03 2.41 2.21 0.78", "163 (InGaZn2) 1.90 2.16 -3.13 -2.98 -3.28 -3.15 0.82", "164 (In4) 2.09 2.41 -2.44 -2.13 -2.66 -2.42 0.70", "165 (In2Ga) 1.96 2.11 3.17 2.86 3.40 3.17 0.28", "166 (InGaZn2) 1.90 2.22 -3.22 -3.08 -3.35 -3.23 0.99", "167 (In2Ga) 1.79 2.14 5.28 4.94 5.51 5.28 0.55", "168 (In4) 2.08 2.39 -3.20 -3.06 -3.33 -3.16 0.98", "169 (In3Zn) 1.94 2.43 5.19 4.85 5.40 5.17 0.16", "170 (In3) 2.07 2.23 4.08 3.74 4.33 4.08 0.41", "171 (In4) 2.10 2.46 -1.29 -1.18 1.46 1.30 1.00", "172 (In3) 2.00 2.09 4.12 3.74 4.45 4.13 0.49", "173 (In2GaZn) 1.89 2.36 2.46 2.24 2.64 2.47 0.37"], "mean_size_of_C_Q_MHz": {"all": {"r²SCAN": 3.29, "LAK": 3.07, "HSE06": 3.45, "semicore r²SCAN": 3.29}, "the 39 with 3 metals": {"r²SCAN": 4.58, "LAK": 4.25, "HSE06": 4.8, "semicore r²SCAN": 4.58}, "the 60 with 4 metals": {"r²SCAN": 2.52, "LAK": 2.37, "HSE06": 2.65, "semicore r²SCAN": 2.51}, "the 3 with 5 metals": {"r²SCAN": 1.94, "LAK": 1.82, "HSE06": 2.07, "semicore r²SCAN": 1.94}}}, "run_times": ["r²SCAN ground state, with core levels and field gradients, in VASP (174 atoms): 996 s on 16 vCPUs (AMD EPYC).", "LAK ground state, with core levels and field gradients, in VASP (174 atoms): 721 s on 16 vCPUs (Intel Xeon).", "HSE06 ground state, with core levels and field gradients, in VASP (174 atoms): 2,573 s on 16 vCPUs (Intel Xeon).", "semicore r²SCAN ground state, with core levels and field gradients, in VASP (174 atoms): 2,766 s on 16 vCPUs (Intel Xeon)."]}